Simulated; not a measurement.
{"formula": "ScRuSn4", "space_group": "I4/mcm", "property": "Mössbauer parameters", "of": {"nucleus": "99Ru"}, "method": {"name": "r²SCAN", "program": "dft", "known_error": "In our tests its isomer shifts missed 11 measured ones by 0.06 mm/s on average, of a range of 1.9."}, "notes": ["The parameters are for atoms at rest. Velocities are for the γ ray of 89.4 keV. The coupling is eQVzz, for the excited level's tabulated quadrupole moment Q of +231 mb (Stone, IAEA, INDC(NDS)-0833, 2021).", "The isomer shift is against Ru metal, from the density at the nucleus by a straight line that is fitted to the measured shifts of 11 sites. Four of those are complex ions, which we calculated in salts of our own choice. We haven't compared this nucleus's calculated couplings with measured ones.", "Spin–orbit coupling is left out, which can move the gradients at and beside Sn. In our tests it moved some heavy elements' by next to nothing, and Bi's in Bi₂Se₃ by over half."], "structure": {"cell": {"a": 6.674, "c": 11.968}, "sites": [["Sc", "4c", 0, 0, 0], ["Ru", "4a", 0, 0, 0.25], ["Sn", "16l", 0.1568, 0.6568, 0.1436]], "relaxed_in": "r²SCAN", "starting_structure": "a calculated one from the Alexandria database"}, "values": {"sites": {"Ru": {"isomer_shift_mm_per_s": -0.59, "quadrupole_coupling_mm_per_s": -0.13, "Vzz_1e21_V_per_m2": -1.63, "asymmetry": 0, "Vzz_axis": "along c (towards a neighbouring Sc)"}}}, "ground_state": {"method": "r²SCAN", "program": "dft", "energy_above_hull_meV_per_atom": 33, "magnetic_order": "none"}, "notes_on_the_results": {"notes": ["By Löwdin's projections, Ru's d orbitals hold 7.55 electrons, and dxy + dx²−y² − (dxz + dyz)/2 − dz² is −0.07, with z along the axis of Vzz. These counts move charge from anions to cations, so they compare only between sites with like neighbours, and to about 0.03 electron. A positive imbalance makes Vzz more positive, but uneven p orbitals, which aren't counted, often outweigh it."]}, "run_times": {"this_property": ["r²SCAN single point with electric field gradients (12 atoms, 800 k-points): 11 s on 16 vCPUs (AMD EPYC).", "r²SCAN single point with electric field gradients (12 atoms, 432 k-points): 25 s on 4 vCPUs (AMD EPYC).", "r²SCAN single point (12 atoms, 392 k-points): 29 s on 4 vCPUs (AMD EPYC).", "Together these used 6.5 vCPU-minutes."]}}